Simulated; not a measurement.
{"formula": "BaGeTeO6", "space_group": "P-6c2", "property": "point defect", "of": {"defect": "Sb on Ge's site"}, "method": {"name": "r²SCAN supercell at one k-point, searched from several starting structures in PBEsol, corrected for its size, and set against HSE06's band edges", "program": "VASP 6.6.1, with our DFT code for the band edges and the permittivity, and pydefect 0.10.1 for the correction", "known_error": "Twenty donors' levels were 0.15 eV from measured ones on average, but the seven deeper than 0.1 eV were 0.4 off and the worst 1.4; formation energies were 0.5 eV off for Schottky and Frenkel pairs, nearly all in halides, and a like calculation of neutral oxygen vacancies was 0.8 eV off."}, "notes": ["Charges from +1 to −1 were calculated, in a supercell of 72 atoms whose images lie 10.2 Å apart. There, at one mean-value k-point, away from Γ, VASP relaxed ten defect structures with PBEsol, and then, with r²SCAN, the best at each charge that the defect held. A relaxation stops, often at its first step in the second functional, once it is predicted to gain under 4 meV more in the first or 8 meV in the second, and that gain is counted. One that runs out of steps may have up to 50 meV left. The size correction (after Kumagai and Oba) uses a static permittivity of 7.7 to 9.7 by axis.", "The remaining notes are on the crystal's structure and ground state.", "The gap in r²SCAN is typically 20 to 30% too narrow, by our tests."], "caution": "Some of these results are doubtful; see the notes after them.", "values": {"host_band_gap_eV": 4.95, "stable_charges": [1, 0], "further_charges_may_be_stable": true, "transition_levels": [{"charges": "+1/0", "above_valence_band_eV": null, "below_conduction_band_eV": null}], "formation_energy_with_fermi_level_at_valence_band_top_eV": {"+1": -2.73, "0": null, "-1": 6.15}, "formation_energy_with_fermi_level_in_mid_gap_eV": -0.26, "growth_for_these_energies": {"favours_the_defect": "most", "chemical_potentials_from_elements_at_0_K_eV": {"Sb": -3.01, "Ge": -3.78}, "in_equilibrium_with": ["solid BaSb₂O₆ from the Materials Project", "solid BaTe₂O₆ from the Materials Project"]}, "unpaired_electrons": {"+1": 0, "0": 1}}, "structure": {"cell": {"a": 5.109, "c": 11.669}, "sites": [["Ba", "2b", 0, 0, 0.25], ["Ge", "2c", "1/3", "2/3", 0], ["Te", "2e", "2/3", "1/3", 0], ["O", "12l", 0.0039, 0.3885, 0.093]], "relaxed_in": "r²SCAN", "starting_structure": "a calculated one from the Open Quantum Materials Database"}, "ground_state": {"method": "r²SCAN", "program": "our DFT code", "energy_above_hull_meV_per_atom": 0, "magnetic_order": "none"}, "notes_on_the_results": {"notes": ["Aligned by the mean electrostatic potential, HSE06's valence-band top lies 0.79 eV below r²SCAN's, and its conduction-band bottom 0.33 eV above r²SCAN's, whose gap is 3.82 eV with the supercell's settings. These values leave out spin–orbit coupling, which hardly changes the ground state's gap. Unless it is said below, a deep level stays put while those edges move, so its depth changes by that edge's shift.", "It isn't known whether the defect can turn negative.", "At a charge of +1, it has 6 O at 1.98 Å, where Ge had 6 O at 1.91 Å. At a charge of 0 the defect has the localised electron. 27% of its orbital is on one Te, with 65% in all on six O nearby. The Te's 6 bonds to O, of 1.91 to 1.96 Å, lengthen by between 0.07 and 0.17 Å.", "At a charge of −1 it or the atoms near it can rearrange, but the best such structure that was found misses being stable by 0.22 eV where it comes nearest: it has 6 O at 1.92 to 2.03 Å, where Ge had 6 O at 1.91 Å.", "The following capture's numbers are only for information, and aren't settled, since the energy of one of its two charges isn't. At a charge of 0 the defect can capture a hole from the valence-band top, which frees 3.71 eV. The atoms then move, by 1.8 amu^½ Å in mass-weighted distance, and give 1.44 eV to phonons, so the emission peaks at 2.28 eV. Of that relaxation, 0.34 eV is the correction for the cell's size, mostly for the ions' polarisation beyond it. The motion and its forces are only those within the cell. By the forces that set off that motion, the phonons' mean energy is 67 meV, and so the Huang–Rhys factor is 21. That makes the band 0.73 eV wide at half its height in the cold, and 0.79 eV at 300 K. The two states' parabolas cross 0.90 eV up, which is the classical barrier to capture without light. Any error in HSE06's gap passes into these energies.", "At a charge of 0 the electron is loosely trapped. In our tests such ones came out up to 1.1 eV deeper than in HSE06, so that charge's energy and levels aren't settled.", "These numbers aren't settled, and are only for information. With the Fermi level at the valence-band top, the formation energy came out at 0.98 eV at a charge of 0. A localised carrier's energy is from an orbital of the distorted cell without it, and moves with its band edge from r²SCAN to HSE06. Counted from the valence-band top, the runs put the level (+1/0) at 3.71 eV.", "O₂ is taken as no richer than at 1000 K and 1 bar, and all else is at 0 K. With the Fermi level less than 2.73 eV above the valence-band top its energy is below zero, so it would form until it had pushed the Fermi level back.", "Only the nearest neighbours are listed, so longer bonds may be left out. HSE06 often makes so wide a gap too narrow, by a few tenths of an eV or, in the widest, by over 2 eV, so levels may lie further from one edge or both than is given, and one just inside the true gap may be missed. The edges' error also passes into the formation energies of charged states, and of those with a shallow or localised carrier."]}, "run_times": {"this_property": ["Our DFT code, r²SCAN single point (18 atoms, 50 k-points): 15 s on 4 vCPUs (AMD EPYC).", "Our DFT code, HSE06 single point with band energies (18 atoms, 32 k-points, bands at 1 k-point): 45 s on 16 vCPUs (AMD EPYC).", "Our DFT code, r²SCAN single point with band energies (18 atoms, 108 k-points, bands at 4 k-points): 20 s on 4 vCPUs (AMD EPYC).", "Our DFT code, r²SCAN DFPT Γ-point phonons, permittivity and Born charges with their ground state (18 atoms, 50 k-points, further k-points of its own for the field's response): 74 s on 16 vCPUs (Intel Xeon).", "pydefect, finite-size charge corrections, 13 runs: 2 to 3 s each on 4 vCPUs, summing to 30 s.", "Its runs, timed or not, include those on the perfect crystal, and any on an element, but not those behind its hull of competing phases."]}}